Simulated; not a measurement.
{"formula": "YRh2B2C", "space_group": "I4/mmm", "property": "vacancy", "of": {"defect": "Y vacancy", "charge": 0}, "method": {"name": "r²SCAN supercell, relaxed in a fixed cell", "program": "dft", "known_error": "In 25 pure metals the vacancy's energy was 0.3 eV from the measured one on average and up to 1.1 eV off; no alloy or metallic compound was checked, and of magnetic compounds only two oxides, whose O vacancies were 0.3 and 0.9 eV too high."}, "notes": ["It is in a supercell of 54 atoms that repeats every 9.5 Å.", "In the compound the chemical potential of Y is at most its element's, and wherever it is lower, the vacancy costs less by as much."], "caution": "Some of these results are doubtful; see the notes after them.", "values": {"formation_energy_with_its_atom_put_in_its_element_eV": 5.91, "the_same_with_no_atom_moved_eV": 6.12, "element_as": "hcp Y (space group P6_3/mmc, ferromagnetic in r²SCAN, unlike the real metal; the moments lower that metal by about 40 meV per Y atom)", "change_of_net_moment_muB": 0.0}, "structure": {"cell": {"a": 3.766, "c": 10.359}, "sites": [["Y", "2a", 0, 0, 0], ["Rh", "4d", 0, 0.5, 0.25], ["B", "4e", 0, 0, 0.3557], ["C", "2b", 0, 0, 0.5]], "relaxed_in": "r²SCAN", "starting_structure": "a calculated one from the Materials Project"}, "ground_state": {"method": "r²SCAN", "program": "dft", "energy_above_hull_meV_per_atom": 0, "magnetic_order": "none"}, "notes_on_the_results": {"notes": ["The energy with no atom moved is rough, since it adds the gain by relaxing as found on the relaxation's coarser k-points.", "Relaxing moves the nearest atoms: 4 C by 0.08 Å outwards; 8 B by 0.02 Å outwards.", "The final run's finer k-points raised the vacancy's energy by 0.18 eV, which is included. A learned potential (PET-OMat) gave DFT its first guess. It also pushed the atoms around this vacancy to look for other minima, and the lowest that it reached in that way led DFT to a higher form. Also relaxed: the same site from a pushed guess, 0.26 eV higher (its largest move is Rh's 1.18 Å and its shortest new contact is C–Rh at 2.22 Å). That comparison is only on the relaxation's coarser k-points."]}, "run_times": {"this_property": ["The learned potential PET-OMat, relaxations of a supercell with a vacancy (53 atoms, 1 defect position): 49 s on 16 vCPUs (Intel Xeon).", "r²SCAN relaxation in a fixed cell, 3 runs (3×3×3 k-mesh): from 13 s (54 atoms, 4 steps) to 38 s (53 atoms, 6 steps) on 16 vCPUs (AMD EPYC), summing to 65 s.", "r²SCAN single point, 5 runs (53 atoms): from 17 s to 41 s (both of those: 3×3×3 k-mesh, spin-polarised) on 16 vCPUs (AMD EPYC), summing to 2.4 min.", "r²SCAN single point, 3 runs: from 5 s (6 atoms, 243 k-points) to 25 s (53 atoms, 3×3×3 k-mesh) on 4 vCPUs (AMD EPYC), summing to 42 s.", "Together these used 72 vCPU-minutes.", "Its runs, timed or not, include those on the perfect crystal, but not any shared ones behind its element's energy."]}}